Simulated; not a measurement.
{"formula": "BaRuGe2", "space_group": "P2_1/m", "property": "optical response and colour of a metal", "method": {"name": "r²SCAN", "program": "dft", "known_error": "In our tests on 21 metals, its reflectance near 633 nm missed the measured one by 4 percentage points in the median, but by 19 to 28 in copper, TiN and AuAl₂, and in an earlier test by 38 in VN."}, "notes": ["The spectrum is that of independent particles, without local fields or spin–orbit coupling. The free electrons' damping isn't calculated, but taken as 0.1 eV. The transitions between bands are smeared by 0.1 eV, and their lifetimes, which would smooth peaks and dips, are left out.", "A reflectance is a flat surface's at normal incidence, and the colour is that of its mirror reflection in daylight. They and ε are means over polarisations. The film is free-standing and has that mean ε, and the sunlight is AM1.5G. The sphere is far smaller than the wavelength, and a value for a range is a mean over photon energy.", "The lowest plasmon is taken as the first energy at which ε₁ rises through zero with an ε₂ under 2, or under 5 if that zero is sharp. The strongest peak of energy loss can lie far higher. Over 8 eV ε₁ often grazes zero, so the plasmon can be many eV wide, and another zero could have counted. Its energy hasn't been tested against measurement."], "structure": {"cell": {"a": 4.819, "b": 4.451, "c": 8.677, "beta": 104.3}, "sites": [["Ba", "2e", 0.0957, 0.25, 0.1971], ["Ru", "2e", 0.3722, 0.25, 0.6057], ["Ge", "2e", 0.4514, 0.25, 0.8977], ["Ge", "2e", 0.8094, 0.25, 0.502]], "relaxed_in": "r²SCAN", "starting_structure": "a calculated one from the Alexandria database"}, "values": {"unscreened_plasma_energy_of_free_electrons_eV": 2.76, "least_unscreened_plasma_energy_over_polarisations_eV": 2.39, "polarisation_of_plasmon_and_onset": "in the direction in which the crystal conducts best", "lowest_plasmon_eV": 12.62, "interband_onset_eV": null, "reflectance_percent": {"450 nm": 45, "550 nm": 48, "633 nm": 49, "650 nm": 48}, "permittivity_at_633_nm": {"ε1": 3.2, "ε2": 17}, "interband_ε2": {"0.5 eV": 60, "0.75 eV": 38, "1 eV": 26, "1.25 eV": 20, "1.5 eV": 19, "2 eV": 17, "3 eV": 9.7, "5 eV": 7.1}, "colour_CIELAB": {"L*": 75, "a*": 0, "b*": 4, "C*": 4}, "sunlight_absorbed_by_an_opaque_piece_percent": 49, "daylight_through_a_10_nm_film_percent": 29, "width_of_hyperbolic_range_eV": 0.0, "absorption_of_a_small_sphere_in_water_um2_per_um3": {"400 to 700 nm": 18, "700 to 1350 nm": 6.9}, "mean_interband_ε2_from_800_to_2500_nm": 31}, "ground_state": {"method": "r²SCAN", "program": "dft", "energy_above_hull_meV_per_atom": 115, "magnetic_order": "none"}, "notes_on_the_results": {"notes": ["The free electrons' plasma energy is 2.76 eV (3.0 at 30° from a, 2.9 along b and 2.4 at 16° from c). The plasmon is given for light polarised in the direction in which the crystal conducts best. That polarisation's ε₁ first rises through zero at 1.28 eV, but with an ε₂ of 14 that is too damped to count as a plasmon. The lowest zero that is sharp, or has little loss, is the plasmon at 12.62 eV.", "For light polarised in the direction in which the crystal conducts best, the ε₂ of the transitions between bands is already over 1 at 0.3 eV, the lowest energy that is looked at, so no onset is given. A clear window, in which it stays under 1 just above the plasmon, is looked for only where the plasmon lies under 5 eV.", "At 633 nm, by axis, ε is −2.5 + 17i at 12° from c, 5.9 + 14i at 26° from a and 6.2 + 19i along b. Depending on the polarisation, the reflectance runs from 43 to 53%, a contrast of 10 points.", "The absorption of a small sphere of it in water has no strong, clear peak between 0.5 and 5 eV, but rises to 58 μm² per μm³ by 5 eV. The sphere's plasmon needs ε₁ near −3.5 and a small ε₂.", "From 0.3 eV, the lowest energy that is looked at, to 3.81 eV, ε₁ is negative for one polarisation and positive for another, and that is the widest of several such stretches. But to count as hyperbolic it has to be larger in size than ε₂ in both, and no such range is 0.05 eV wide. Within that stretch it comes nearest at 1.19 eV, where ε is −7.0 + 21i at 39° from c and 5.9 + 17i at 25° from a."]}, "run_times": {"this_property": ["r²SCAN single point with independent-particle optics (8 atoms, 324 k-points, 128 bands, k·p interpolation between the k-points): 2.5 min on 4 vCPUs (Intel Xeon)."]}}